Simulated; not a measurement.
{"formula": "TiV2C2", "space_group": "Immm", "property": "electric field gradients and quadrupole couplings", "method": {"name": "r²SCAN", "program": "dft", "known_error": "In our tests on 74 crystals, 83 quadrupole couplings of various elements lay typically 10% from the measured ones, and within 25% four times in five, though small ones can be far off."}, "notes": ["The gradients are for atoms at rest. Vzz is the tensor's principal value of largest size. A coupling is the size of eQVzz/h, for the isotope's tabulated quadrupole moment Q (Stone, IAEA, INDC(NDS)-0833, 2021)."], "caution": "Some of these results are doubtful; see the notes after them.", "structure": {"cell": {"a": 2.996, "b": 4.008, "c": 9.201}, "sites": [["Ti", "2a", 0, 0, 0], ["V", "4i", 0, 0, 0.3107], ["C", "4j", 0.5, 0, 0.1653]], "relaxed_in": "r²SCAN", "starting_structure": "a calculated one from the Alexandria database"}, "values": {"sites": {"Ti": {"Vzz_1e21_V_per_m2": 8.3, "asymmetry": 0.08, "isotope": "49Ti", "quadrupole_coupling_size_MHz": 49.6, "highest_NQR_line_MHz": 10.6}, "V": {"Vzz_1e21_V_per_m2": -6.42, "asymmetry": 0.47, "Vzz_axis": "along b (towards a neighbouring C)", "isotope": "51V", "quadrupole_coupling_size_MHz": 8.07, "highest_NQR_line_MHz": 1.69}, "C": {"Vzz_1e21_V_per_m2": -0.49, "asymmetry": 0.14}}}, "ground_state": {"method": "r²SCAN", "program": "dft", "energy_above_hull_meV_per_atom": 13, "magnetic_order": "none"}, "notes_on_the_results": {"notes": ["By Löwdin's projections, V's d orbitals hold 3.84 electrons, and dxy + dx²−y² − (dxz + dyz)/2 − dz² is −0.01, with z along the axis of Vzz. These counts move charge from anions to cations, so they compare only between sites with like neighbours, and to about 0.03 electron. A positive imbalance makes Vzz more positive, but uneven p orbitals, which aren't counted, often outweigh it.", "At Ti and C, a coarser mesh of k-points may change the gradient by up to a quarter, or by 0.04 × 10²¹ V/m² where it is small."]}, "run_times": {"this_property": ["r²SCAN single point with electric field gradients (5 atoms, 8,192 k-points): 10 s on 16 vCPUs (AMD EPYC).", "r²SCAN single point with electric field gradients (5 atoms, 3,888 k-points): 17 s on 4 vCPUs (AMD EPYC).", "r²SCAN single point (5 atoms, 1,536 k-points): 11 s on 4 vCPUs (AMD EPYC).", "Together these used 4.5 vCPU-minutes."]}}